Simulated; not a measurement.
{"formula": "Ag5ZnGa6", "space_group": "C2/m", "property": "relaxed structure and formation energy", "method": {"name": "r²SCAN", "program": "dft", "known_error": "On alloys and other crystals with few anions or none in our tests, it missed measured formation enthalpies by 0.05 eV per atom and volumes by 1.5% on average. Its competing phases and elements may have used any of our builds. Put on one zero, their energies agreed within 0.13 meV per atom in nine of ten, but about one magnetic run in fifty ended in another state."}, "notes": ["A learned potential took the relaxation's first steps, and DFT finished it. No distortion of lower symmetry was looked for, except any that an order of spins or orbitals brings, so the crystal may be unstable against one.", "The hull is built from a list of measured and predicted phases of these elements, in the same method. Most of those were relaxed by a learned potential and then loosely by DFT, which in a few left the potential's cell as it was.", "In our tests the cohesive energies of 22 transition metals missed by 0.4 eV per atom on average, and a compound carries its elements' errors in proportion.", "The states at the Fermi level are averaged over about 0.1 eV.", "A label such as Ag1 counts that element's sites, in the structure's order.", "The formation energy is relative to fcc Ag, hcp Zn and α-Ga.", "Our list of phases has no other structure of this formula, so none was compared."], "structure": {"cell": {"a": 8.993, "b": 8.861, "c": 5.193, "beta": 101.75}, "sites": [["Ag", "2a", 0, 0, 0], ["Ag", "4g", 0, 0.3326, 0], ["Ag", "4h", 0, 0.1682, 0.5], ["Zn", "2d", 0, 0.5, 0.5], ["Ga", "4i", 0.252, 0, 0.7521], ["Ga", "8j", 0.2473, 0.3365, 0.7458]], "relaxed_in": "r²SCAN", "before_relaxation": {"source": "a calculated one from the Alexandria database", "space_group": "C2/m", "cell": {"a": 9.103, "b": 8.853, "c": 5.391, "beta": 102.95}, "sites": [["Ag", "2a", 0, 0, 0], ["Ag", "4g", 0, 0.3329, 0], ["Ag", "4h", 0, 0.1697, 0.5], ["Zn", "2d", 0, 0.5, 0.5], ["Ga", "4i", 0.2516, 0, 0.7502], ["Ga", "8j", 0.2488, 0.3356, 0.7474]]}}, "values": {"formation_energy_eV_per_atom": 0.055, "energy_above_hull_meV_per_atom": 75, "cohesive_energy_eV_per_atom": 2.68, "band_gap_eV": 0.0, "states_at_fermi_level_per_eV_per_atom": 0.31, "unenhanced_sommerfeld_coefficient_mJ_per_K2_per_mol_of_atoms": 0.73, "density_g_per_cm3": 8.39, "volume_Å3_per_atom": 16.88, "magnetic_order": "none", "dimensions_of_bonding": 3, "is_polar": false, "nearest_neighbours_Å": {"Zn–Ga": 2.74, "Ag–Ga": 2.76}, "neighbours": {"Ag1": "6 Ga (4 at 2.79 and 2 at 2.83 Å) and 6 Ag (2 at 2.95 and 4 at 2.99 Å) [cuboctahedron]", "Ag2": "6 Ga (2 at 2.77, 2 at 2.81 and 2 at 2.82 Å), 4 Ag (1 at 2.95, 1 at 2.97 and 2 at 2.98 Å) and 2 Zn at 2.99 Å [cuboctahedron]", "Ag3": "6 Ga (2 at 2.76, 2 at 2.80 and 2 at 2.82 Å), 1 Zn at 2.94 Å and 5 Ag (3 at 2.98 and 2 at 2.99 Å) [cuboctahedron]", "Zn": "6 Ga (4 at 2.74 and 2 at 2.81 Å) and 6 Ag (2 at 2.94 and 4 at 2.99 Å) [cuboctahedron]", "Ga1": "5 Ag (2 at 2.77, 2 at 2.80 and 1 at 2.83 Å), 1 Zn at 2.81 Å and 6 Ga (2 at 2.96 and 4 at 2.98 Å) [cuboctahedron]", "Ga2": "1 Zn at 2.74 Å, 5 Ag at 2.76 to 2.82 Å and 6 Ga at 2.90 to 3.04 Å [cuboctahedron]"}, "lowest_mixture_of_other_formulas": [{"formula": "Ag4ZnGa", "space_group": "Pnma", "share_of_atoms": 0.5, "formation_energy_eV_per_atom": -0.036, "structure_is_from": "Alexandria"}, {"formula": "Ga", "share_of_atoms": 0.389}, {"formula": "Ag3Ga", "space_group": "R3", "share_of_atoms": 0.111, "formation_energy_eV_per_atom": -0.014, "structure_is_by_analogy": true}], "energy_above_that_mixture_meV_per_atom": 75}, "notes_on_the_results": {"notes": ["No lower state came from starting with parallel spins."]}, "run_times": {"relaxation_and_ground_state": ["The learned potential PET-MAD, first guess at the structure, which DFT may not use (12 atoms): 19 s on 4 vCPUs (AMD EPYC).", "r²SCAN single point, 2 runs (12 atoms): 16 s (180 k-points, light settings) and 19 s (48 k-points, spin-polarised) on 4 vCPUs (AMD EPYC).", "r²SCAN single point, 3 runs (12 atoms): from 9 s (180 k-points, spin-polarised, light settings) to 13 s (480 k-points) on 16 vCPUs (AMD EPYC), summing to 34 s.", "r²SCAN relaxation, 2 runs (12 atoms): 22 s (196 k-points, 10 steps) and 31 s (480 k-points, 7 steps) on 16 vCPUs (AMD EPYC).", "r²SCAN single point with band energies (12 atoms, 288 k-points, bands at 320 k-points): 23 s on 16 vCPUs (AMD EPYC).", "Together these used 33 vCPU-minutes."]}}